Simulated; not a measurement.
{"formula": "Na2TlHoI6", "space_group": "R3", "property": "effective masses", "method": {"name": "r²SCAN+rVV10 without spin–orbit coupling or phonons, as the bare bands' conductivity masses, averaged over each edge's carriers at 300 K", "program": "Our DFT code and BoltzTraP2 26.3.1", "known_error": "Without spin–orbit coupling, masses in compounds of Tl, Pb, Bi, Po or At can be far off, and in our tests on two lead chalcogenides were about four times the measured ones or more."}, "notes": ["A carrier's mass is the harmonic mean over directions.", "The distance to the next band is the least at one k-point, among the states within 0.1 eV of the edge.", "Spin–orbit coupling on its heavy atoms can change the masses markedly.", "Real 4f levels, which are left out, can lie within the gap, and then take the place of a band edge.", "Coordinates of k are in the reciprocal axes of the conventional cell.", "The remaining notes are on the crystal's structure and ground state.", "Ho is calculated as trivalent, with its 4f electrons held in the core, so their moment and levels are left out. Its PAW file is pslibrary's, regenerated with an added f projector that was set by agreement with VASP.", "The gap in r²SCAN+rVV10 is usually too narrow, but the 4f levels that are left out, above all Pr's and Tb's, can really lie inside a wide gap, and make the real one narrower still.", "With spin–orbit coupling a gap in r²SCAN+rVV10 is usually too narrow, so it needn't be nearer the real one than the gap without.", "The ground state's values with spin–orbit coupling are our DFT code's without it, plus the changes that VASP finds in r²SCAN, since our DFT code can't add it with our PAW files that hold 4f electrons in the core."], "caution": "The crystal's structure or ground state is in some doubt; see the notes after the results.", "values": {"electron_mass_mₑ": 1.2, "electron_masses_by_direction_mₑ": {"in the ab plane": 1.2, "along c": 1.1}, "electron_density_of_states_mass_mₑ": 3.1, "effective_density_of_conduction_states_at_300_K_per_cm3": 1.4e+20, "conduction_bottom_at": "zone-boundary point k = (0.5, 0, 0.5)", "distance_to_the_next_conduction_band_eV": 0.1, "hole_mass_mₑ": 1.9, "hole_masses_by_direction_mₑ": {"in the ab plane": 1.8, "along c": 2.4}, "hole_density_of_states_mass_mₑ": 5.1, "effective_density_of_valence_states_at_300_K_per_cm3": 2.9e+20, "valence_top_at": "near k = (0.25, −0.07, 0.16)", "distance_to_the_next_valence_band_eV": 0.39}, "structure": {"cell": {"a": 7.926, "c": 21.973}, "sites": [["Na", "3a", 0, 0, 0], ["Na", "3a", 0, 0, 0.4858], ["Tl", "3a", 0, 0, 0.1832], ["Ho", "3a", 0, 0, 0.6708], ["I", "9b", 0.0012, 0.3186, 0.7455], ["I", "9b", 0.0159, 0.6302, 0.2528]], "relaxed_in": "r²SCAN+rVV10", "starting_structure": "a calculated one from the Alexandria database"}, "ground_state": {"method": "r²SCAN+rVV10", "program": "our DFT code", "energy_above_hull_meV_per_atom": 32, "magnetic_order_without_4f_moments": "none"}, "notes_on_the_results": {"notes": ["The remaining notes are on the crystal's structure and ground state.", "The ground state's band edges weren't searched for again with spin–orbit coupling, so its gap with that may be too wide."]}, "run_times": {"this_property": ["Our DFT code, r²SCAN+rVV10 single point with band energies, 2 runs (10 atoms, 3×3×3 k-mesh): 9 s (bands at 1 k-point) and 21 s (bands at 30 k-points) on 4 vCPUs (AMD EPYC).", "Our DFT code, r²SCAN+rVV10 single point with band energies, 4 runs (10 atoms, 3×3×3 k-mesh): from 13 s (bands at 231 k-points) to 39 s (bands at 320 k-points) on 16 vCPUs, summing to 87 s.", "BoltzTraP2, band interpolation and Boltzmann transport (10 atoms, 5 bands, 475 irreducible k-points): 4 s on 4 vCPUs (AMD EPYC).", "Together these used 25 vCPU-minutes."]}}